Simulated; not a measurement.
{"formula": "Co3Ni", "space_group": "P2_1/m", "property": "Bader charges", "method": {"name": "r²SCAN, with Bader's analysis of the density", "program": "our DFT code", "known_error": "In our tests on over 100 crystals, our DFT code's and VASP's mean charges of an element differed by 0.01 e in the median, and by about 0.3 e at most, in perchlorates, where our DFT code's match a calculation with all the electrons."}, "notes": ["A Bader charge is not an oxidation state: in a salt it's usually smaller, and in an alloy it also counts how the atoms share the space.", "Our own script averages the atoms' charges, and gives any maximum of the density on a bond between two like atoms of a non-metal or metalloid to those atoms.", "Electrons between the atoms, as in an electride, count as an atom's unless the density has a maximum there.", "The remaining notes are on the crystal's structure and ground state.", "r²SCAN puts the magnetic metals Cr, Fe and Co too low in energy beside many of their compounds, so one that has been made can seem unstable, most of all where that element is among its competing phases.", "r²SCAN can give a metal moments that are too large, or that the real one lacks, and can choose the wrong order."], "caution": "The crystal's structure or ground state is in some doubt; see the notes after the results.", "structure": {"cell": {"a": 4.282, "b": 3.986, "c": 4.966, "beta": 90.17}, "sites": [["Co", "2e", 0.0794, 0.25, 0.1249], ["Co", "2e", 0.5824, 0.25, 0.3758], ["Co", "2e", 0.5836, 0.25, 0.8744], ["Ni", "2e", 0.0811, 0.25, 0.6226]], "relaxed_in": "r²SCAN", "starting_structure": "a calculated one from the Alexandria database"}, "values": {"mean_charges_e": {"Co": 0.05, "Ni": -0.16}, "mean_basin_volumes_Å3": {"Co": 10.5, "Ni": 10.8}}, "ground_state": {"method": "r²SCAN", "program": "our DFT code", "energy_above_hull_meV_per_atom": 21, "magnetic_order": "ferromagnetic"}, "notes_on_the_results": {"notes": ["The remaining notes are on the crystal's structure and ground state.", "The crystal lies 21 meV per atom above another structure of this formula, one from the Materials Project in space group P6_3/mmc."]}, "run_times": {"this_property": ["Our DFT code, r²SCAN single point with Bader charges (8 atoms, 1,008 k-points, spin-polarised): 42 s on 16 vCPUs (AMD EPYC)."]}}